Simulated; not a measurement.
{"material": "amorphous Si₅₆N₂₇C₁₀H₇ at 2.392 g/cm³", "family": "covalent amorphous films", "design": {"base": "Si", "second": "C", "second_percent": 10, "third": "N", "third_percent": 27, "fourth": "H", "fourth_percent": 7, "packing": 91}, "nominal_atomic_percent": {"C": 10.0, "H": 7.0, "N": 27.0, "Si": 56.0}, "method": "One cell of this glass, which learned potentials quenched from the melt and DFT then relaxed. One cell's values scatter about the glass's. Springs hindered gas molecules from forming while it was hot, and where there is Si they also hinder any O from bonding to C or H. The density is an input. So fast a quench leaves far more dangling bonds than a real film has, and the composition may really crystallise or unmix. VASP then calculated the cells in r²SCAN+rVV10 at one k-point, without spin. A cell counts as relaxed if no force is over 0.15 eV/Å. A learned potential proposes how the ions follow a strain or a field, and directions in which it slides are pinned. That can leave one cell's modulus a fifth too high. The moduli are Voigt's averages, an upper bound. Neighbours are counted within 0.4 Å of the sum of their covalent radii but not across four-membered rings, and their means are over the atoms other than hydrogen. The mean bond length averages each kind of bond's median, and leaves out bonds to hydrogen. The formation energy is from the elements' crystals and molecules, whose runs had their own cutoff and k-meshes, with no correction. The electrons' responses are plain r²SCAN's. The spectrum is of independent electrons on a finer mesh, with the empty bands raised by HSE06's shift. The index is at 633 nm, from ε∞ in a finite field, with that spectrum's dispersion. A defect's absorption can pull a cell's index below √ε∞.", "check_against_measurements": {"summary": "Against measurements on deposited films, at their measured densities, this method's mean error, and its root-mean-square error in a change, were: Young's modulus 15% high and 31% (9 cases, and 4 with no value); index 31% high and 76% (10 cases, and 7 with no value); dielectric constant κ 4% low and 23% (13 cases, and 1 with no value). Over amorphous materials of all sorts, they were 1% high and 2% for 50 bond lengths, and 1% high and 13% for 53 coordination numbers. The index did no better than predicting no change. No formation energy or thermal conductivity was compared.", "properties": {"Young's modulus": {"bar": "missed, with an error in a change of 31%, against a bar of 22% and 143% for predicting no change", "least_change_taken_as_resolved": "37%"}, "dielectric constant κ": {"bar": "missed, with an error in a change of 23%, against a bar of 15% and 40% for predicting no change", "least_change_taken_as_resolved": "27%"}, "mean bond length": {"bar": "missed, with an error in a change of 2.7% among films, against a bar of 2% and 22% for predicting no change", "least_change_taken_as_resolved": "4%"}, "mean coordination number": {"bar": "missed, with an error in a change of 13% (15% among films), against a bar of 10% and 69% for predicting no change", "least_change_taken_as_resolved": "17%"}}, "failed": {"refractive index": "an error in a change of 76%, against a bar of 3.5% and 18% for predicting no change"}}, "atoms_in_the_cell": {"C": 11, "H": 7, "N": 29, "Si": 60}, "density_g_per_cm3": 2.392, "youngs_modulus_gpa": 152.703, "mean_coordination": 3.66, "mean_bond_length_angstrom": 1.961, "formation_energy_ev_per_atom": -0.329, "pressure_gpa": -3.39, "bulk_modulus_gpa": 83.869, "shear_modulus_gpa": 63.81, "failures": [], "structure_from_the_learned_potential": {"cubic_cell_side_angstrom": 11.569, "positions_angstrom": {"C": [[5.151, 8.855, 6.922], [3.437, 10.058, 9.005], [3.646, 8.288, 1.923], [9.051, 9.116, 9.156], [4.044, 2.764, 2.972], [2.267, 7.869, 10.627], [3.603, 5.394, 9.808], [2.27, 10.31, 6.666], [2.711, 7.251, 7.448], [4.265, 2.993, 7.797], [2.685, 0.937, 4.648]], "H": [[3.094, 5.093, 5.864], [9.197, 5.463, 5.862], [0.761, 5.877, 5.947], [6.336, 1.257, 3.845], [11.377, 7.344, 4.18], [4.826, 8.801, 10.853], [8.573, 5.303, 2.438]], "N": [[0.497, 9.659, 9.132], [7.747, 10.209, 6.705], [1.915, 10.765, 11.395], [0.222, 8.304, 6.553], [6.372, 10.315, 9.129], [6.03, 3.06, 0.442], [4.86, 11.158, 11.301], [3.513, 4.414, 1.023], [0.629, 6.084, 8.606], [0.67, 7.245, 1.662], [5.063, 0.201, 7.154], [5.947, 10.251, 2.069], [10.973, 9.924, 4.241], [1.034, 5.41, 0.035], [8.83, 0.034, 8.9], [10.869, 7.59, 10.797], [3.434, 11.409, 2.069], [5.125, 5.758, 7.396], [10.563, 10.128, 0.079], [9.273, 6.434, 8.28], [4.395, 7.147, 4.864], [7.706, 10.422, 11.517], [10.663, 10.717, 6.901], [6.756, 9.045, 4.382], [3.308, 1.787, 0.207], [6.483, 7.145, 9.359], [4.092, 9.903, 4.29], [9.32, 8.057, 5.579], [7.298, 7.33, 6.624]], "Si": [[6.328, 11.204, 0.673], [5.451, 1.908, 6.755], [9.262, 7.38, 0.038], [2.521, 4.624, 11.192], [7.78, 8.749, 5.733], [8.999, 4.479, 10.803], [0.52, 9.805, 7.365], [2.597, 10.681, 4.836], [8.968, 9.603, 0.919], [0.236, 5.516, 1.679], [9.233, 2.218, 11.145], [8.297, 7.379, 9.459], [4.302, 9.977, 2.57], [7.364, 10.102, 3.064], [0.805, 7.14, 11.504], [4.408, 2.922, 1.098], [2.784, 1.296, 2.825], [0.881, 4.236, 3.474], [6.002, 7.224, 7.683], [11.081, 3.144, 5.283], [3.334, 0.077, 0.38], [3.87, 7.786, 0.143], [9.171, 10.393, 7.723], [0.808, 1.3, 4.742], [1.985, 9.653, 10.056], [10.71, 11.346, 5.258], [4.938, 10.125, 9.986], [6.133, 10.392, 7.406], [0.955, 6.848, 7.045], [2.318, 6.574, 9.153], [3.368, 8.97, 7.461], [8.883, 6.682, 6.619], [10.886, 8.407, 5.069], [7.949, 10.445, 9.838], [9.491, 5.471, 1.274], [8.952, 1.736, 8.853], [2.003, 2.435, 10.742], [0.354, 10.986, 0.771], [7.696, 0.991, 3.266], [10.194, 3.383, 7.523], [7.917, 2.495, 6.881], [2.857, 3.316, 6.505], [1.776, 8.075, 2.671], [7.238, 1.799, 0.932], [6.51, 4.263, 10.705], [5.322, 6.278, 10.579], [0.85, 10.157, 3.196], [10.519, 5.357, 8.884], [5.118, 8.737, 5.047], [3.875, 6.298, 6.331], [4.819, 4.511, 8.657], [2.716, 2.026, 8.457], [10.673, 9.186, 10.125], [9.164, 1.607, 5.007], [3.365, 11.49, 7.743], [3.551, 6.807, 3.356], [4.083, 2.217, 4.799], [3.156, 4.458, 2.761], [0.623, 2.156, 2.464], [11.489, 1.68, 0.287]]}}, "structure_relaxed_by_dft": {"cubic_cell_side_angstrom": 11.569, "positions_angstrom": {"C": [[5.171, 8.843, 6.916], [3.446, 9.994, 8.994], [3.634, 8.308, 1.93], [9.039, 9.099, 9.166], [4.038, 2.809, 3.027], [2.27, 7.857, 10.614], [3.615, 5.4, 9.818], [2.275, 10.291, 6.659], [2.726, 7.199, 7.395], [4.251, 2.902, 7.903], [2.687, 0.969, 4.683]], "H": [[3.237, 5.209, 5.303], [9.274, 5.442, 5.861], [0.688, 5.853, 5.922], [6.336, 1.286, 3.888], [11.374, 7.332, 4.149], [4.891, 8.746, 10.864], [8.541, 5.27, 2.438]], "N": [[0.497, 9.658, 9.137], [7.758, 10.188, 6.718], [1.927, 10.744, 11.409], [0.238, 8.286, 6.542], [6.369, 10.307, 9.138], [6.037, 3.086, 0.465], [4.844, 11.137, 11.293], [3.478, 4.433, 1.046], [0.625, 6.108, 8.611], [0.678, 7.254, 1.638], [5.064, 0.17, 7.137], [5.952, 10.281, 2.068], [10.995, 9.929, 4.259], [1.003, 5.4, 0.029], [8.873, 0.008, 8.92], [10.852, 7.578, 10.782], [3.447, 11.431, 2.079], [5.119, 5.715, 7.336], [10.556, 10.113, 0.098], [9.271, 6.434, 8.278], [4.448, 7.194, 4.841], [7.703, 10.441, 11.523], [10.669, 10.683, 6.911], [6.796, 9.077, 4.373], [3.317, 1.8, 0.256], [6.464, 7.106, 9.329], [4.119, 9.943, 4.293], [9.335, 8.045, 5.583], [7.315, 7.306, 6.609]], "Si": [[6.312, 11.239, 0.664], [5.396, 1.899, 6.773], [9.249, 7.382, 0.039], [2.501, 4.606, 11.194], [7.796, 8.74, 5.737], [9.009, 4.481, 10.83], [0.536, 9.786, 7.365], [2.614, 10.712, 4.843], [8.961, 9.593, 0.906], [0.2, 5.542, 1.662], [9.234, 2.221, 11.11], [8.278, 7.37, 9.439], [4.306, 9.994, 2.57], [7.364, 10.141, 3.058], [0.798, 7.139, 11.476], [4.404, 2.954, 1.141], [2.814, 1.321, 2.854], [0.857, 4.211, 3.437], [5.987, 7.19, 7.637], [11.125, 3.164, 5.3], [3.337, 0.083, 0.386], [3.84, 7.768, 0.161], [9.183, 10.36, 7.733], [0.829, 1.298, 4.789], [1.99, 9.636, 10.058], [10.725, 11.353, 5.287], [4.931, 10.083, 9.989], [6.137, 10.379, 7.411], [0.957, 6.812, 7.016], [2.327, 6.559, 9.118], [3.373, 8.93, 7.425], [8.895, 6.659, 6.607], [10.9, 8.397, 5.061], [7.95, 10.438, 9.839], [9.461, 5.484, 1.288], [8.98, 1.706, 8.792], [2.02, 2.395, 10.74], [0.365, 10.972, 0.776], [7.693, 1.027, 3.295], [10.182, 3.413, 7.537], [7.875, 2.524, 6.913], [2.717, 3.564, 6.757], [1.772, 8.09, 2.658], [7.237, 1.813, 0.934], [6.512, 4.273, 10.705], [5.308, 6.265, 10.585], [0.863, 10.171, 3.212], [10.535, 5.379, 8.903], [5.143, 8.768, 5.042], [3.851, 6.202, 6.234], [4.769, 4.485, 8.621], [2.677, 1.961, 8.468], [10.663, 9.179, 10.12], [9.195, 1.643, 5.034], [3.371, 11.456, 7.754], [3.574, 6.857, 3.363], [3.931, 2.368, 4.936], [3.17, 4.503, 2.8], [0.605, 2.091, 2.504], [11.487, 1.674, 0.314]]}}, "run_times": ["melt and quenches on learned NEPs in LAMMPS, and an anneal on PET-MAD-S 1.6, 6 runs (104 to 107 atoms): 2,364 to 4,907 s each on 4 vCPUs (AMD EPYC, Intel Xeon).", "r²SCAN+rVV10 relaxation in VASP, 6 runs (104 to 107 atoms): 395 to 1,107 s each on 16 vCPUs (AMD EPYC, Intel Xeon).", "r²SCAN response to a field in VASP, 4 runs (104 to 107 atoms): 1,439 to 2,687 s each on 16 vCPUs (AMD EPYC).", "r²SCAN+rVV10 force constants in VASP, with no result: 677 s on 16 vCPUs (AMD EPYC).", "r²SCAN+rVV10 elastic constants in VASP, 6 runs (104 to 107 atoms): 622 to 1,866 s each on 16 vCPUs (AMD EPYC, Intel Xeon).", "HSE06 levels in VASP, 4 runs (104 to 107 atoms): 103 to 138 s each on 16 vCPUs (AMD EPYC, Intel Xeon).", "r²SCAN optical spectrum in VASP, 4 runs (104 to 107 atoms): 373 to 538 s each on 16 vCPUs (AMD EPYC, Intel Xeon).", "r²SCAN response to a field in VASP (again, by damped steps, as the Born charges had missed their sum rule), 2 runs (104 to 105 atoms): 2,644 to 5,941 s each on 16 vCPUs (AMD EPYC, Intel Xeon).", "r²SCAN+rVV10 force constants in VASP, 3 runs (104 to 107 atoms): 428 to 778 s each on 16 vCPUs (AMD EPYC, Intel Xeon)."]}